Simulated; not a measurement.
{"formula": "La3Ru2", "space_group": "R-3c", "property": "electric field gradients and quadrupole couplings", "method": {"name": "r²SCAN", "program": "dft", "known_error": "In our tests on 74 crystals, 83 quadrupole couplings of various elements lay typically 10% from the measured ones, and within 25% four times in five, though small ones can be far off."}, "notes": ["The gradients are for atoms at rest. Vzz is the tensor's principal value of largest size. A coupling is the size of eQVzz/h, for the isotope's tabulated quadrupole moment Q (Stone, IAEA, INDC(NDS)-0833, 2021)."], "caution": "Some of these results are doubtful; see the notes after them.", "structure": {"cell": {"a": 7.264, "c": 18.751}, "sites": [["La", "18e", 0.3266, 0, 0.25], ["Ru", "12c", 0, 0, 0.1681]], "relaxed_in": "r²SCAN", "starting_structure": "a calculated one from the Alexandria database"}, "values": {"sites": {"La": {"Vzz_1e21_V_per_m2": 3.19, "asymmetry": 0.28, "Vzz_axis": "at 60° to its shortest bond (to Ru)", "isotope": "139La", "quadrupole_coupling_size_MHz": 15.9, "highest_NQR_line_MHz": 3.38}, "Ru": {"Vzz_1e21_V_per_m2": -5.97, "asymmetry": 0.0, "isotope": "101Ru", "quadrupole_coupling_size_MHz": 66.4, "highest_NQR_line_MHz": 19.9}}}, "ground_state": {"method": "r²SCAN", "program": "dft", "energy_above_hull_meV_per_atom": 87, "magnetic_order": "none"}, "notes_on_the_results": {"notes": ["At Ru, a coarser mesh of k-points may change the gradient by up to a quarter, or by 0.04 × 10²¹ V/m² where it is small.", "The remaining notes are on the crystal's structure and ground state.", "Another structure of this formula, one built by analogy in space group P6_3/m, lies 21 meV per atom below the crystal."]}, "run_times": {"this_property": ["r²SCAN single point with electric field gradients, 2 runs (10 atoms): 12 s (9×9×9 k-mesh) and 21 s (12×12×12 k-mesh) on 16 vCPUs (AMD EPYC)."]}}